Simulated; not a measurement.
{"formula": "YRh2Pt3", "space_group": "Cmmm", "property": "relaxed structure and formation energy", "method": {"name": "r²SCAN", "program": "our DFT code", "known_error": "On alloys and other crystals with few anions or none in our tests, it missed measured formation enthalpies by 0.05 eV per atom and volumes by 1.5% on average. Its competing phases and elements may have used any of our builds. Put on one zero, their energies agreed within 0.13 meV per atom in nine of ten, but about one magnetic run in fifty ended in another state."}, "notes": ["A learned potential took the relaxation's first steps, and DFT finished it. No distortion of lower symmetry was looked for, except any that an order of spins or orbitals brings, so the crystal may be unstable against one.", "The values with spin–orbit coupling rest on a further run, with no atom moved. All the others leave it out. In our tests on six compounds, our DFT code and VASP differed by 0.01 eV per atom on average in the coupling's effect on the formation energy.", "The hull is built from a list of measured and predicted phases of these elements, in the same method. Most of those were relaxed by a learned potential and then loosely by DFT, which in a few left the potential's cell as it was.", "In our tests the cohesive energies of 22 transition metals missed by 0.4 eV per atom on average, and a compound carries its elements' errors in proportion.", "The states at the Fermi level are averaged over about 0.1 eV.", "A label such as Pt1 counts that element's sites, in the structure's order.", "The formation energy is relative to hcp Y (ferromagnetic in r²SCAN, unlike the real metal; the moments lower that metal by about 40 meV per Y atom), fcc Rh and fcc Pt.", "Our list of phases has no other structure of this formula, so none was compared."], "structure": {"cell": {"a": 5.206, "b": 9.169, "c": 4.38}, "sites": [["Y", "2a", 0, 0, 0], ["Pt", "2c", 0.5, 0, 0.5], ["Pt", "4i", 0, 0.3306, 0], ["Rh", "4f", 0.25, 0.25, 0.5]], "relaxed_in": "r²SCAN", "before_relaxation": {"source": "a guess, made by putting other elements into a known structure and scaling its cell", "space_group": "Cmmm", "cell": {"a": 5.545, "b": 9.03, "c": 4.162}, "sites": [["Y", "2a", 0, 0, 0], ["Pt", "2c", 0.5, 0, 0.5], ["Pt", "4i", 0, 0.3441, 0], ["Rh", "4f", 0.25, 0.25, 0.5]]}}, "values": {"formation_energy_eV_per_atom": -0.63, "energy_above_hull_meV_per_atom": 75, "cohesive_energy_eV_per_atom": 5.97, "band_gap_eV": 0.0, "states_at_fermi_level_per_eV_per_atom": 0.67, "unenhanced_sommerfeld_coefficient_mJ_per_K2_per_mol_of_atoms": 1.57, "density_g_per_cm3": 13.98, "volume_Å3_per_atom": 17.42, "magnetic_order": "none", "formation_energy_with_spin_orbit_eV_per_atom": -0.616, "band_gap_with_spin_orbit_eV": 0.0, "states_at_fermi_level_with_spin_orbit_per_eV_per_atom": 0.67, "dimensions_of_bonding": 3, "is_polar": false, "nearest_neighbours_Å": {"Rh–Rh": 2.6, "Rh–Pt": 2.64, "Y–Pt": 3.03}, "neighbours": {"Y": "10 Pt (6 at 3.03 and 4 at 3.40 Å) and 8 Rh at 3.43 Å", "Pt1": "4 Rh at 2.64 Å, 4 Pt at 2.68 Å and 4 Y at 3.40 Å [distorted icosahedron]", "Pt2": "4 Rh at 2.65 Å, 5 Pt (2 at 2.68, 2 at 2.99 and 1 at 3.11 Å) and 3 Y at 3.03 Å", "Rh": "2 Rh at 2.60 Å, 6 Pt (2 at 2.64 and 4 at 2.65 Å) and 4 Y at 3.43 Å [icosahedron]"}, "lowest_mixture_of_other_formulas": [{"formula": "YPt3", "space_group": "Pm-3m", "share_of_atoms": 0.667, "formation_energy_eV_per_atom": -1.057, "structure_is_from": "the Materials Project"}, {"formula": "Rh", "share_of_atoms": 0.333}], "energy_above_that_mixture_meV_per_atom": 75}, "notes_on_the_results": {"notes": ["No lower state came from starting with parallel or opposed spins."]}, "run_times": {"relaxation_and_ground_state": ["The learned potential PET-MAD, first guess at the structure, which DFT may not use (6 atoms): 12 s on 4 vCPUs (AMD EPYC).", "Our DFT code, r²SCAN single point, 12 runs: from 8 s (6 atoms, 320 k-points, light settings) to 33 s (12 atoms, 160 k-points, spin-polarised, light settings) on 4 vCPUs (AMD EPYC), summing to 3.9 min.", "Our DFT code, r²SCAN relaxation (6 atoms, 360 k-points, 5 steps): 17 s on 4 vCPUs (AMD EPYC).", "Our DFT code, r²SCAN relaxation (6 atoms, 864 k-points, 6 steps): 12 s on 16 vCPUs (AMD EPYC).", "Our DFT code, r²SCAN single point with band energies (6 atoms, 432 k-points, bands at 357 k-points): 9 s on 16 vCPUs (AMD EPYC).", "Our DFT code, r²SCAN single point with density of states (6 atoms, 216 k-points, 1,728-point k-mesh for the density of states): 14 s on 4 vCPUs (AMD EPYC).", "Our DFT code, r²SCAN+SOC single point with density of states (6 atoms, 216 k-points, 1,728-point k-mesh for the density of states): 20 s on 16 vCPUs (AMD EPYC).", "Together these used 29 vCPU-minutes."]}}